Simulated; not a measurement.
{"formula": "GdAs", "space_group": "Fm-3m", "property": "optical response and colour of a metal", "method": {"name": "r²SCAN+rVV10", "program": "dft", "known_error": "In our tests on 21 metals, its reflectance near 633 nm missed the measured one by 4 percentage points in the median, but by 19 to 28 in copper, TiN and AuAl₂, and in an earlier test by 38 in VN."}, "notes": ["The spectrum is that of independent particles, without local fields or spin–orbit coupling. The free electrons' damping isn't calculated, but taken as 0.1 eV. The transitions between bands are smeared by 0.1 eV, and their lifetimes, which would smooth peaks and dips, are left out.", "A reflectance is a flat surface's at normal incidence, and the colour is that of its mirror reflection in daylight. They and ε are means over polarisations. The film is free-standing and has that mean ε, and the sunlight is AM1.5G. The sphere is far smaller than the wavelength, and a value for a range is a mean over photon energy. The dip is the lowest clear local minimum from 390 to 750 nm, and its place is only rough.", "These are the figures of the magnetic order that is given, and can change much with that order. The plasma energy and colour can be far off if the moments are false. r²SCAN+rVV10 misplaces the f levels of Gd, so the transitions from or to them are unreliable.", "The lowest plasmon is taken as the first energy at which ε₁ rises through zero with an ε₂ under 2, or under 5 if that zero is sharp. The strongest peak of energy loss can lie far higher. Over 8 eV ε₁ often grazes zero, so the plasmon can be many eV wide, and another zero could have counted. Its energy hasn't been tested against measurement."], "caution": "The crystal's structure or ground state is in some doubt; see the notes after the results.", "values": {"unscreened_plasma_energy_of_free_electrons_eV": 1.61, "lowest_plasmon_eV": 11.31, "interband_onset_eV": null, "reflectance_percent": {"450 nm": 33, "550 nm": 36, "633 nm": 37, "650 nm": 38}, "permittivity_at_633_nm": {"ε1": 7.7, "ε2": 11}, "dip_in_reflectance": {"wavelength_nm": 440, "reflectance_percent": 33}, "interband_ε2": {"0.5 eV": 0.67, "0.75 eV": 5.8, "1 eV": 11, "1.25 eV": 11, "1.5 eV": 13, "2 eV": 10, "3 eV": 8.5, "5 eV": 9.4}, "colour_CIELAB": {"L*": 67, "a*": 0, "b*": 2, "C*": 2}, "sunlight_absorbed_by_an_opaque_piece_percent": 62, "daylight_through_a_10_nm_film_percent": 40, "width_of_hyperbolic_range_eV": null, "absorption_of_a_small_sphere_in_water_um2_per_um3": {"400 to 700 nm": 12, "700 to 1350 nm": 4.5}, "mean_interband_ε2_from_800_to_2500_nm": 8.8}, "structure": {"cell": {"a": 5.862}, "sites": [["Gd", "4a", 0, 0, 0], ["As", "4b", 0.5, 0.5, 0.5]], "relaxed_in": "r²SCAN+rVV10", "starting_structure": "a measured one from the Crystallography Open Database"}, "ground_state": {"method": "r²SCAN+rVV10", "program": "dft", "energy_above_hull_meV_per_atom": 0, "magnetic_order": "antiferromagnetic", "kind_of_order_is_decided_in_this_method": false}, "notes_on_the_results": {"notes": ["The mean ε₁ first rises through zero at 0.39 eV, but with an ε₂ of 5.5 that is too damped to count as a plasmon. The lowest zero that is sharp, or has little loss, is the plasmon at 11.31 eV.", "Up to 8 eV, the mean ε₂ of the transitions between bands has local peaks of 13 at 1.5 eV and 10 at 4.0 eV. It is already over 1 at 0.3 eV, the lowest energy that is looked at, so no onset is given. A clear window, in which it stays under 1 just above the plasmon, is looked for only where the plasmon lies under 5 eV.", "The absorption of a small sphere of it in water has no strong, clear peak between 0.5 and 5 eV, but rises to 39 μm² per μm³ by 5 eV. The sphere's plasmon needs ε₁ near −3.5 and a small ε₂.", "The order of its spins splits polarisations that the structure makes alike, so its contrast between polarisations and any hyperbolic range may owe something to that order, and aren't given as values.", "The remaining notes are on the crystal's structure and ground state.", "The magnetic order is undecided, since the lowest states are too close to rank with confidence.", "r²SCAN+rVV10 can choose the wrong magnetic order in a metal."]}, "run_times": {"this_property": ["r²SCAN+rVV10 single point with independent-particle optics (4 atoms, 2,048 k-points, 53 empty bands, spin-polarised): 14 min on 16 vCPUs (AMD EPYC)."]}}